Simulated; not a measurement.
{"formula": "C8H24Cu5N34", "space_group": "P-1", "property": "magnetic ordering temperature, exchange couplings and magnons", "method": {"name": "r²SCAN linear response, with a classical Monte Carlo", "program": "The DFT code and UppASD 6.0.2", "known_error": "On insulators it came within a fifth of the measured ordering temperature for 10 of 16 in our first test, but within a quarter for only 3 of 11 in a second, where it gave 0.5 to 5 times the measured one."}, "notes": ["These values belong to the calculated collinear order, which may well not be the real one, and another order would have others.", "The spins are turned slightly, with all the electrons free to relax, and the energy is mapped on E = −Σ J e·e over pairs of unit vectors, so a positive J favours parallel spins.", "The response is on a k-mesh of 12 points, with 1432 empty bands and a smearing of 0.05 eV.", "The Curie–Weiss temperature is much rougher than an ordering temperature, and can have the wrong sign where couplings compete.", "A coupling's neighbours are the number of such pairs that an atom of its first site has, on average.", "On Cu, r²SCAN's magnons are probably too high, as Sr₂CuO₂Cl₂'s are by over half.", "An element's sites are numbered as they come in the structure.", "The remaining notes are on the crystal's structure and ground state.", "r²SCAN makes azides too stable beside N₂. So an azide can seem stable though the real one would release energy by giving off N₂.", "Without a U, the gap in r²SCAN+rVV10 of a compound with moments on an open d shell can be several times too narrow.", "r²SCAN+rVV10 can choose the wrong magnetic order, or give one to a crystal that really has none."], "caution": "The crystal's structure or ground state is in some doubt; see the notes after the results.", "values": {"neel_temperature_K": null, "mean_field_temperature_K": null, "curie_weiss_temperature_K": -65, "model_keeps_the_order": true, "magnon_bandwidth_meV": null, "mean_spins_with_what_they_induce_μB": {"Cu1": 1.01, "Cu2": 0.66, "Cu3": 0.99}, "chief_couplings": [{"pair": "Cu1–Cu3", "distance_Å": 3.04, "neighbours": 2, "spins": "parallel", "J_meV": 5.6}, {"pair": "Cu3–Cu3", "distance_Å": 3.2, "neighbours": 1, "spins": "parallel", "J_meV": -0.25}, {"pair": "Cu3–Cu3", "distance_Å": 6.09, "neighbours": 1, "spins": "parallel", "J_meV": -1.6}, {"pair": "Cu2–Cu3", "distance_Å": 3.27, "neighbours": 1, "spins": "parallel", "J_meV": 0.12}, {"pair": "Cu2–Cu2", "distance_Å": 4.95, "neighbours": 1, "spins": "opposed", "J_meV": -94.6}, {"pair": "Cu1–Cu2", "distance_Å": 8.85, "neighbours": 2, "spins": "opposed", "J_meV": -0.06}]}, "structure": {"cell": {"a": 7.543, "b": 9.247, "c": 11.048, "alpha": 112.08, "beta": 91.33, "gamma": 94.96}, "sites": [["Cu", "1a", 0, 0, 0], ["Cu", "2i", 0.3098, 0.6344, 0.1797], ["Cu", "2i", 0.3595, 0.9031, 0.0543], ["C", "2i", -0.0071, 0.6828, 0.3237], ["C", "2i", 0.1506, 0.751, 0.4212], ["C", "2i", 0.2798, 0.5021, 0.3742], ["C", "2i", 0.4677, 0.746, 0.4534], ["N", "2i", 0.0524, 0.6717, 0.194], ["N", "2i", 0.139, 0.9844, 0.149], ["N", "2i", 0.1524, 0.074, 0.2624], ["N", "2i", 0.1675, 0.1534, 0.371], ["N", "2i", 0.1947, 0.8906, 0.9044], ["N", "2i", 0.1904, 0.7807, 0.802], ["N", "2i", 0.1944, 0.6767, 0.7045], ["N", "2i", 0.1895, 0.277, 0.0438], ["N", "2i", 0.2414, 0.0609, 0.7137], ["N", "2i", 0.2713, 0.5868, 0.9886], ["N", "2i", 0.3057, 0.6617, 0.3725], ["N", "2i", 0.3227, 0.2267, 0.0528], ["N", "2i", 0.3682, 0.5154, 0.9109], ["N", "2i", 0.3877, 0.0886, 0.7536], ["N", "2i", 0.4555, 0.4462, 0.8267], ["N", "2i", 0.4535, 0.1706, 0.0688], ["N", "2i", 0.4568, 0.8816, 0.2104], ["H", "2i", 0.0225, 0.4153, 0.8798], ["H", "2i", 0.0562, 0.4343, 0.6829], ["H", "2i", 0.038, 0.7729, 0.1791], ["H", "2i", 0.1154, 0.2427, 0.6473], ["H", "2i", 0.1204, 0.7515, 0.5175], ["H", "2i", 0.1897, 0.8723, 0.4322], ["H", "2i", 0.1625, 0.4361, 0.3127], ["H", "2i", 0.2632, 0.509, 0.4743], ["H", "2i", 0.3965, 0.4417, 0.3363], ["H", "2i", 0.4181, 0.3176, 0.5848], ["H", "2i", 0.4535, 0.7556, 0.5546], ["H", "2i", 0.4888, 0.8632, 0.4518]], "relaxed_in": "r²SCAN+rVV10", "starting_structure": "a measured one from the Crystallography Open Database"}, "ground_state": {"method": "r²SCAN+rVV10", "program": "dft", "energy_above_hull_meV_per_atom": 376, "magnetic_order": "antiferromagnetic", "kind_of_order_is_decided_in_this_method": false}, "notes_on_the_results": {"notes": ["In this calculation it is an insulator. Its k-mesh is coarser than usual, since the response on the usual one is too large for what a run is given here, so the couplings are less well converged.", "All of one atom's couplings add up to: Cu1 +11.6, Cu2 +95.0, Cu3 +4.04 meV. In such a sum each counts as positive where it favours this order. The model fades them out between 7 and 14 Å, and each sum is of the faded ones, though the chief couplings are given whole. In the model, parallel spins lie 38 meV per spin above this order, with the structure held.", "In the model this order is stable against every small turn, so no spiral, canting or other order lies lower.", "In a classical Monte Carlo (UppASD) it is disordered even at a twenty-fifth of the 366 K of mean field, so no ordering temperature or magnons are given. Its couplings of over a twentieth of the strongest join the spins only into small groups.", "With the same couplings, quantum spins that all had one S would have mean-field and Curie–Weiss temperatures (S + 1)/S times as large as these classical ones. But the model's moments differ in size, and if the real spins do too, no such factor holds.", "The remaining notes are on the crystal's structure and ground state.", "Its volume ends 6% smaller than in the measured structure from which it began. The calculation leaves out thermal and zero-point expansion.", "The magnetic order is undecided, since the lowest states are too close to rank with confidence.", "The gap depends on the order: in r²SCAN+rVV10 and on the same k-points, another state, with a net moment of 1.0 μB per formula unit, has a gap that is 0.08 eV wider."]}, "run_times": {"this_property": ["r²SCAN single point (142 atoms, 12 k-points, spin-polarised, light settings): 29 s on 16 vCPUs (AMD EPYC).", "r²SCAN single point with exchange couplings, out of memory (142 atoms, 24 k-points, spin-polarised): 8 s on 32 vCPUs (AMD EPYC).", "r²SCAN single point with exchange couplings (142 atoms, 12 k-points, spin-polarised): 46 min on 32 vCPUs (Intel Xeon).", "UppASD, classical Heisenberg Monte Carlo temperature scan with the model's ground state and spin waves (10 spins and 330 couplings per cell, supercells of some thousands of spins): 6 s on 16 vCPUs (Intel Xeon).", "Together these used 25 vCPU-hours."]}}